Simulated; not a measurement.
{"formula": "Sr3Ga3TaSi2O14", "space_group": "P321", "property": "spin–orbit splittings at the band edges", "method": {"name": "r²SCAN with spin–orbit coupling", "program": "dft", "known_error": "In our tests on 11 semiconductors with no atom heavier than tellurium, r²SCAN's split-off energies were typically 5% under the measured ones (in Carrier and Wei, arXiv:cond-mat/0403409), while its gaps are usually too narrow, and its spin splittings have had only one test against measurement (Sakano et al., arXiv:1205.3005)."}, "notes": ["The bands, and so the gap, were made self-consistent with spin–orbit coupling, with no atom moved.", "Coordinates of k are in the reciprocal axes of the conventional cell.", "The remaining notes are on the crystal's structure and ground state.", "In a wide-gap oxide of Ti, V, Nb, Ta, Mo or W, the gap in r²SCAN is typically 0 to 15% below the measured edge of absorption, by our tests."], "values": {"r²SCAN_gap_without_the_coupling_eV": 4.7, "r²SCAN_gap_with_the_coupling_eV": 4.69, "valence_top_at": "near k = (0, 0, 0.34)", "conduction_bottom_at": "near k = (0.01, 0.01, 0)", "valence_spin_splitting_meV": 12, "conduction_spin_splitting_meV": 1, "conduction_spin_splitting_coefficient_α_eV_Å": 0.07}, "structure": {"cell": {"a": 8.305, "c": 5.079}, "sites": [["Sr", "3e", 0.4282, 0, 0], ["Ga", "3f", 0.7457, 0, 0.5], ["Ta", "1a", 0, 0, 0], ["Si", "2d", "1/3", "2/3", 0.5357], ["O", "2d", "1/3", "2/3", 0.2214], ["O", "6g", 0.0949, 0.2218, 0.2311], ["O", "6g", 0.167, 0.6927, 0.6692]], "relaxed_in": "r²SCAN", "starting_structure": "a measured one from the Crystallography Open Database"}, "ground_state": {"method": "r²SCAN", "program": "dft", "energy_above_hull_meV_per_atom": 0, "magnetic_order": "none"}, "notes_on_the_results": {"notes": ["Without the coupling, neither edge is a threefold level that lies clear of the other bands, so no split-off energy is given.", "Spins at the valence edge: the band's two branches lie 12 meV apart. The edge lies 0.193 Å⁻¹ from A, where time reversal makes them meet, and 82 meV higher than the band there. That is more than the splitting, so the edge has been moved by something else, and no Rashba coefficient describes it.", "Spins at the conduction edge: the band's two branches lie 1.0 meV apart. The edge lies 0.008 Å⁻¹ from Γ, where time reversal makes them meet, and under 1 meV lower than the band there. Near Γ they part by 2αk, with a linear coefficient α of 0.07 eV Å across [0 0 1] and next to nothing along it. The spins point towards the point or away from it, in a radial pattern. Their component along any one axis makes up at most 50% of their squared length, with each direction of k weighted by its splitting squared."]}, "run_times": {"this_property": ["r²SCAN+SOC single point with band energies (23 atoms, 36 k-points, with a search for the band edges): 9.7 min on 16 vCPUs (AMD EPYC)."]}}